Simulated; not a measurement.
{"formula": "Cs3TlPu2Cl9", "space_group": "C2/m", "property": "band gap", "method": {"name": "HSE06, without phonons or spin–orbit coupling", "program": "dft"}, "notes": ["HSE06 exaggerates a metal's splitting of the spins, and can make a half-metal of one that really has no such gap, or no moments.", "The calculation keeps the crystal's symmetry, so it could miss a gap that needs orbitals or charges to order, or atoms to pair.", "The remaining notes are on the crystal's structure and ground state.", "A partly filled 5f shell has several states in r²SCAN, and a calculation can end in one that is up to 0.1 eV per atom above the lowest, with another gap and another ranking of the magnetic orders. In our tests, r²SCAN's volumes for metals with moments on plutonium ran from 6% too small to 10% too large. An order of the 5f electrons can distort a crystal far more here than it really does: in our tests it strained a cubic one by 3.5%.", "The ground state's moments on plutonium are the spins alone, without the orbital moments that spin–orbit coupling brings. The real moments on plutonium, and their order, may be quite different, and in many such metals they vanish.", "Without a U, r²SCAN+rVV10 can turn an insulating oxide or halide with moments into a metal.", "r²SCAN+rVV10 can give a metal moments that are too large, or that the real one lacks, and can choose the wrong order."], "caution": "Some of these results are doubtful; see the notes after them.", "structure": {"cell": {"a": 13.754, "b": 7.834, "c": 10.013, "beta": 91.73}, "sites": [["Cs", "2a", 0, 0, 0], ["Cs", "4i", 0.3363, 0, 0.34], ["Tl", "2c", 0, 0, 0.5], ["Pu", "4i", 0.3275, 0, 0.8362], ["Cl", "2b", 0, 0.5, 0], ["Cl", "4e", 0.25, 0.25, 0], ["Cl", "4i", 0.1448, 0, 0.7262], ["Cl", "8j", 0.1145, 0.2567, 0.3376]], "relaxed_in": "r²SCAN+rVV10", "starting_structure": "a calculated one from the Alexandria database"}, "values": {"band_gap_eV": 0.0, "gap_of_one_spin_eV": 5.06}, "ground_state": {"method": "r²SCAN+rVV10", "program": "dft", "energy_above_hull_meV_per_atom": 73, "band_gap_eV": 0.0, "band_gap_with_spin_orbit_eV": 0.0, "magnetic_order": "ferromagnetic", "kind_of_order_is_decided_in_this_method": false}, "notes_on_the_results": {"notes": ["The bands touch, cross or nearly do, so any gap is under 0.05 eV.", "The band edges aren't followed once the gap has closed, so how far the bands overlap or have crossed is unknown.", "It is a half-metal in HSE06: the minority spin has a gap of 5.06 eV, with the Fermi level about 3.6 eV above the gap's lower edge.", "In r²SCAN+rVV10 it is a half-metal too.", "The remaining notes are on the crystal's structure and ground state.", "The crystal's relaxation moved far from the starting structure.", "The crystal's relaxation began in space group P-3m1 with 15 atoms in the primitive cell, and didn't keep that symmetry.", "The magnetic order is undecided, since the lowest states are too close to rank with confidence.", "The ground state's Fermi level lies about 0.1 eV above a gap of about 0.5 eV, with 1 electron between them for every 15 atoms. DFT can miss strong correlation in the 5f bands of plutonium, so the real states at the Fermi level may be quite different."], "on_the_method": {"known_error": "In our tests HSE06 and r²SCAN disagreed on which magnets are half-metals, as on Co₂MnSi and Co₂FeSi, and we have no test of one spin's gap against measurement."}}, "run_times": {"this_property": ["HSE06 single point with band energies, with its SCF unconverged, 2 runs (15 atoms, 36 k-points, bands at 6 k-points, spin-polarised): 1.8 to 4.6 min each on 32 vCPUs (Intel Xeon).", "PBEsol+U single point, 3 runs (15 atoms, 9 k-points, spin-polarised): 27 to 42 s each on 4 vCPUs (Intel Xeon), summing to 1.7 min.", "PBEsol+U single point (15 atoms, 9 k-points, spin-polarised): 33 s on 16 vCPUs (Intel Xeon).", "PBEsol+U search for the lowest filling of the orbitals (15 atoms, 9 k-points, spin-polarised, light settings): 4.5 min on 4 vCPUs (Intel Xeon).", "HSE06 single point with band energies (15 atoms, 36 k-points, bands at 6 k-points, spin-polarised): 76 min on 32 vCPUs (Intel Xeon).", "Together these used 44 vCPU-hours."]}}